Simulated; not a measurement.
{"formula": "BiSb", "space_group": "R-3m", "property": "plasma frequency and Fermi velocity", "method": {"name": "r²SCAN+rVV10", "program": "The DFT code and BoltzTraP2 26.3.1", "known_error": "In our tests on 28 metals, its plasma frequencies missed the measured ones by 13% in the median and were mostly too high, most of all in the magnets Fe and FeSn, at 1.7 and 2.6 times the measured."}, "notes": ["The sums over the Fermi surface are at 300 K, without spin–orbit coupling. The plasma frequency is Drude's, unscreened. All electrons are taken to have one mean free path λ, which isn't calculated. Correlations that make electrons heavier are left out."], "caution": "Some of these results are doubtful; see the notes after them.", "structure": {"cell": {"a": 4.42, "c": 23.574}, "sites": [["Bi", "6c", 0, 0, 0.1128], ["Sb", "6c", 0, 0, 0.3798]], "relaxed_in": "r²SCAN+rVV10", "starting_structure": "a calculated one from the Open Quantum Materials Database"}, "values": {"plasma_frequency_eV": 1.68, "rms_fermi_velocity_1e5_m_per_s": 7.66, "resistivity_times_mean_free_path_1e-16_ohm_m2": 137, "lowest_plasma_frequency_eV": 1.6, "highest_plasma_frequency_eV": 1.84, "resistivity_times_mean_free_path_along_best_axis_1e-16_ohm_m2": 112, "resistivity_times_mean_free_path_along_worst_axis_1e-16_ohm_m2": 155}, "ground_state": {"method": "r²SCAN+rVV10", "program": "dft", "energy_above_hull_meV_per_atom": 19, "magnetic_order": "none"}, "notes_on_the_results": {"notes": ["The plasma frequency is 1.60 eV in the ab plane and 1.84 along c, with a root mean square of 1.68. On their own k-mesh, these sums have 0.061 states per eV and atom at the Fermi level.", "The resistivity times λ is 155 × 10⁻¹⁶ Ω m² in the ab plane and 112 along c, with a harmonic mean of 137.", "These figures aren't quite converged: between the two densest k-meshes that were used, the lowest, the middle and the highest plasma frequency differ by 0.11, 0.11 and 0.02 eV, and their root mean square by 4%.", "A check of the slopes at some points suggests that the interpolation makes the plasma frequency about 5% too low.", "The remaining notes are on the crystal's structure and ground state.", "The crystal lies 19 meV per atom above another structure of this formula, one from the Materials Project in space group R3m."]}, "run_times": {"this_property": ["r²SCAN+rVV10 single point with band energies, 2 runs (4 atoms, 392 k-points): 12 s (bands at 66 k-points) and 14 s (bands at 169 k-points) on 4 vCPUs (Intel Xeon).", "r²SCAN+rVV10 single point with band energies, 13 runs (4 atoms, 392 k-points): from 4 s (bands at 320 k-points) to 41 s (bands at 2,868 k-points) on 16 vCPUs, summing to 3.9 min.", "BoltzTraP2, band interpolation and Boltzmann transport, 4 runs (4 atoms, 4 bands): from 8 s (66 irreducible k-points) to 16 s (1,248 irreducible k-points) on 4 vCPUs (Intel Xeon), summing to 45 s.", "BoltzTraP2, band interpolation and Boltzmann transport, 2 runs (4 atoms, 4 bands): 60 s (3,818 irreducible k-points) and 8.6 min (11,473 irreducible k-points) on 32 vCPUs (AMD EPYC).", "Together these used 6.2 vCPU-hours."]}}